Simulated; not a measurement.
{"formula": "Rb2Cu2TiS4", "space_group": "P4_2/mcm", "property": "an insulator's quasiparticle gap, as photoemission measures it", "method": {"name": "G₀W₀, starting from the crystal as relaxed in r²SCAN", "program": "dft", "settings": {"start": "PBE"}, "as_run": ["G₀W₀ from PBE, by the DFT code, on the structure that r²SCAN relaxed in the DFT code, with the screening's full dependence on frequency and without spin–orbit coupling or phonons."], "by_quantity": ["band gap, least direct gap: G₀W₀ from PBE"], "in_general": "One step of many-body perturbation theory corrects a starting functional's band edges for screened exchange and correlation. Excitons, phonons and spin–orbit coupling, which usually lower absorption edges, are left out. Started from r²SCAN it averaged 0.1 eV above 24 simple solids' measured gaps, and started from HSE06 0.3, scattering by 0.2. Those tests extrapolated the basis, where this calculation takes the DFT code's correction for it, and their errors needn't hold where compact d or f levels form a band edge. The DFT code calculates the quasiparticle levels. Our own scripts extrapolate them in k-points, apply the DFT code's correction for the incomplete basis, interpolate the corrections onto the crystal's denser bands, and for heavy atoms may estimate spin–orbit coupling from its effect in r²SCAN.", "caveats": ["One step of GW depends on its start. From PBE it usually leaves gaps too narrow, most with shallow filled d levels, or where it more than doubles PBE's gap."]}, "notes": ["G₀W₀ from PBE, by the DFT code, on the structure that r²SCAN relaxed in the DFT code, with the screening's full dependence on frequency and without spin–orbit coupling or phonons."], "caution": "Some of these results are doubtful; see the notes after them.", "values": {"band_gap_by_G₀W₀_from_PBE_in_eV": 3.07, "least_direct_gap_by_G₀W₀_from_PBE_in_eV": 3.31, "excess_of_the_least_direct_gap_over_the_band_gap_by_G₀W₀_from_PBE_in_eV": 0.24}, "structure": {"cell": {"a": 5.591, "c": 13.294}, "sites": [["Rb", "4i", 0.2611, 0.2611, 0], ["Cu", "4e", 0, 0.5, 0.25], ["Ti", "2b", 0, 0, 0.25], ["S", "8o", 0.2387, 0.2387, 0.3454]], "relaxed_in": "r²SCAN", "starting_structure": "a measured one from the Crystallography Open Database"}, "notes_on_the_results": {"notes": ["Band gap by G₀W₀: 3.07 eV, indirect, from M to Γ. The least direct gap is 3.31 eV, at X.", "In PBE, G₀W₀'s two edge states lie 1.66 eV apart. With bare exact exchange in place of PBE's exchange and correlation they would lie 12.0 eV apart, so screening takes back 8.9 eV. The quasiparticles' weights Z are 0.70 at the top and 0.75 at the bottom.", "Convergence: 16 k-points, with the screening and the empty bands cut off at 100 eV, give an unconverged 2.82 eV between the final edge states. Extrapolating the mesh, from 8 and 16 points, changes that by −0.01 eV. The DFT code's own correction for the incomplete basis, taken from two further runs on that finer mesh, one without it and one with it and with the program's own choice of bands and screening cutoff, changes those states' separation by +0.27 eV. The numerical error is about ±0.25 eV, mostly from the basis. That error's share from the basis isn't measured for this crystal, but is taken as 40% of the correction, and at least 0.25 eV.", "The compact d levels of Cu and Ti converge very slowly with the basis in GW, so where they form a band edge, the gap rests on the DFT code's correction for that basis, and may be off by a few tenths of an eV. But its accuracy isn't established for Ti, where the error may be larger. Spin–orbit coupling changes r²SCAN's gap by under 0.02 eV."], "on_the_method": {"caveats": ["The compact d levels of Cu and Ti converge very slowly with the basis in GW, so where they form a band edge, the gap rests on the DFT code's correction for that basis, and may be off by a few tenths of an eV. But its accuracy isn't established for Ti, where the error may be larger.", "The numerical error is about ±0.25 eV, mostly from the basis. That error's share from the basis isn't measured for this crystal, but is taken as 40% of the correction, and at least 0.25 eV."], "uncertainty_of_the_calculation": {"band gap": "0.25 eV"}}}, "run_times": {"this_calculation": ["G₀W₀@PBE quasiparticle energies with their ground state (18 atoms, 8 k-points, 1,036 bands, 100 eV screening cutoff): 5.6 min on 4 vCPUs (AMD EPYC).", "G₀W₀@PBE quasiparticle energies with their ground state (18 atoms, 16 k-points, 1,036 bands, 100 eV screening cutoff): 6.5 min on 16 vCPUs (AMD EPYC).", "G₀W₀@PBE quasiparticle energies without the basis correction, with their ground state (18 atoms, 16 k-points, 1,036 bands, 100 eV screening cutoff): 93 s on 4 vCPUs (Intel Xeon).", "G₀W₀@PBE quasiparticle energies with the basis correction, with their ground state (18 atoms, 16 k-points, 620 bands, 101 eV screening cutoff): 80 s on 4 vCPUs (Intel Xeon).", "r²SCAN+SOC single point with band energies (18 atoms, 32 k-points, with a search for the band edges over many further k-points): 14 s on 16 vCPUs (AMD EPYC).", "r²SCAN single point with band energies (18 atoms, 32 k-points, bands at 1 k-point): 8 s on 4 vCPUs (AMD EPYC).", "Together these used 2.4 vCPU-hours."]}}